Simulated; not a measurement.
{"formula": "NaTl2GaBr4", "space_group": "P2/m", "property": "effective masses", "method": {"name": "r²SCAN+rVV10 without spin–orbit coupling or phonons, as the bare bands' conductivity masses, averaged over each edge's carriers at 300 K", "program": "The DFT code and BoltzTraP2 26.3.1", "known_error": "Without spin–orbit coupling, masses in compounds of Tl, Pb, Bi, Po or At can be far off, and in our tests on two lead chalcogenides were about four times the measured ones or more."}, "notes": ["A carrier's mass is the harmonic mean over directions.", "The distance to the next band is the least at one k-point, among the states within 0.1 eV of the edge.", "Spin–orbit coupling on its heavy atoms can change the masses markedly.", "Coordinates of k are in the reciprocal axes of the conventional cell.", "The remaining notes are on the crystal's structure and ground state.", "Without spin–orbit coupling, the gap in r²SCAN+rVV10 of a halide of Tl or Pb is typically about 10% too narrow.", "With spin–orbit coupling a gap in r²SCAN+rVV10 is usually too narrow, so it needn't be nearer the real one than the gap without."], "values": {"electron_mass_mₑ": 0.34, "electron_masses_by_direction_mₑ": {"along b": 0.27, "along [101]": 0.29, "at 3° from [10−1]": 0.63}, "electron_density_of_states_mass_mₑ": 0.38, "effective_density_of_conduction_states_at_300_K_per_cm3": 5.8e+18, "conduction_bottom_at": "zone-boundary point k = (0.5, 0.5, −0.5)", "distance_to_the_next_conduction_band_eV": 0.06, "hole_mass_mₑ": 0.37, "hole_masses_by_direction_mₑ": {"at 6° from the normal to the ab plane": 0.35, "along b": 0.37, "at 6° from a": 0.4}, "hole_density_of_states_mass_mₑ": 0.37, "effective_density_of_valence_states_at_300_K_per_cm3": 5.6e+18, "valence_top_at": "Γ", "distance_to_the_next_valence_band_eV": 1.96}, "structure": {"cell": {"a": 7.693, "b": 4.405, "c": 7.895, "beta": 108.61}, "sites": [["Na", "1a", 0, 0, 0], ["Tl", "1f", 0, 0.5, 0.5], ["Tl", "1g", 0.5, 0, 0.5], ["Ga", "1e", 0.5, 0.5, 0], ["Br", "2m", 0.2499, 0, 0.7754], ["Br", "2n", 0.2325, 0.5, 0.2204]], "relaxed_in": "r²SCAN+rVV10", "starting_structure": "a calculated one from the Alexandria database"}, "ground_state": {"method": "r²SCAN+rVV10", "program": "dft", "energy_above_hull_meV_per_atom": 85, "magnetic_order": "none"}, "run_times": {"this_property": ["r²SCAN+rVV10 single point with band energies, 5 runs (8 atoms, 36 k-points): from 6 s (bands at 72 k-points) to 9 s (bands at 320 k-points) on 16 vCPUs, summing to 38 s.", "r²SCAN+rVV10 single point with band energies (8 atoms, 36 k-points, bands at 37 k-points): 11 s on 4 vCPUs (Intel Xeon).", "BoltzTraP2, band interpolation and Boltzmann transport (8 atoms, 3 bands, 563 irreducible k-points): 34 s on 4 vCPUs (AMD EPYC).", "Together these used 13 vCPU-minutes."]}}